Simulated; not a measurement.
{"formula": "Ag2HgSnSe3S", "space_group": "Cm", "property": "surface energy and band edges", "of": {"face": "(1 1 0)", "terminations": ["half a plane of Hg, with Se at 0.89 Å beneath it as cut", "half a plane of Hg, with Se at 0.62 Å beneath it as cut"]}, "method": {"name": "r²SCAN+rVV10 on a slab, with HSE06 for the band edges that are marked so", "program": "dft", "known_error": "In our tests on ten faces, ionisation energies were on average 0.4 eV off in HSE06 and 0.8 in r²SCAN, and up to 1.1 and 1.7 too low (MgO), and seven faces' affinities 0.3 and 0.4 eV off on average, and up to 0.9 and 1.2; the surface energy is untested."}, "notes": ["The cut leaves half of one plane on each side, and a face that ends in a whole plane can have very different values.", "The cut breaks 5.0 Ag–Se (2.60 to 2.66 Å), 3.8 Hg–Se (2.64 to 2.67 Å) and 1.3 Hg–S (2.66 Å) bonds per nm², for the two new faces together.", "The slab's two sides differ, so its energy and stress are their means, and any pair of numbers is in the order of the terminations.", "The slab is bare and stoichiometric. A learned potential (PET-OMat) chose its cut and starting positions, from which r²SCAN+rVV10 relaxed it, with its middle held. A reconstruction may have been missed.", "The remaining notes are on the crystal's structure and ground state.", "The ground state's two gaps alone don't show whether spin–orbit coupling has inverted the bands.", "r²SCAN+rVV10 puts Cu's and Ag's filled d levels too high, so such a compound's gap is typically 0.6 to 1.1 eV too narrow, and can close."], "caution": "Some of these results are doubtful; see the notes after them.", "values": {"mean_surface_energy_J_per_m2": 0.39, "ionisation_energy_eV": [5.35, 5.52], "electron_affinity_eV": [5.23, 5.4], "ionisation_energy_hse06_eV": [5.68, 5.91], "electron_affinity_hse06_eV": [5.08, 5.3], "mean_tensile_surface_stress_averaged_over_directions_N_per_m": 0.2, "outer_atoms_move_out_from_slab_middle_A": [{"Hg": -1.32}, {"Hg": -1.07}]}, "structure": {"cell": {"a": 8.322, "b": 8.426, "c": 7.347, "beta": 124.2}, "sites": [["Ag", "4b", 0, 0.2289, 0], ["Hg", "2a", 0.5324, 0, 0.4838], ["Sn", "2a", 1.0208, 0, 0.4839], ["Se", "2a", 0.6487, 0, 0.2159], ["Se", "4b", 0.1242, 0.2418, 0.7356], ["S", "2a", 0.146, 0, 0.2554]], "relaxed_in": "r²SCAN+rVV10", "starting_structure": "a calculated one from the Open Quantum Materials Database", "slab": {"atoms": 64, "thickness_A": 21.3, "surface_cell": {"a": 7.35, "b": 11.2, "gamma": 103.8}}}, "ground_state": {"method": "r²SCAN+rVV10", "program": "dft", "energy_above_hull_meV_per_atom": 24, "magnetic_order": "none"}, "notes_on_the_results": {"notes": ["Relaxing moves Hg atoms by up to 1.5 Å, so the values are of a face that has rearranged, and may no longer end as it was cut.", "The values leave out spin–orbit coupling, which takes the crystal's gap from 0.12 to 0.09 eV, and can move both band edges. If it inverts the bands, the real face may have states that cross the gap."]}, "run_times": {"this_property": ["The learned potential PET-OMat, first guess at the structure, which DFT may not use (8 atoms): 9 s on 4 vCPUs (AMD EPYC).", "The learned potential PET-OMat, screening and relaxations of candidate slabs, 4 runs (at most 128 atoms): from 50 s (1 face) to 3.5 min (13 faces) on 16 vCPUs (AMD EPYC), summing to 6.5 min.", "r²SCAN+rVV10 single point, 12 runs: from 43 s (48 atoms, 6 k-points, cell with vacuum) to 4.3 min (64 atoms, 40 k-points, cell with vacuum) on 16 vCPUs (AMD EPYC), summing to 22 min.", "r²SCAN+rVV10 single point, 5 runs: from 47 s (8 atoms, 150 k-points) to 3.1 min (24 atoms, 16 k-points, cell with vacuum) on 4 vCPUs, summing to 6.6 min.", "r²SCAN+rVV10 relaxation in a fixed cell, 3 runs (cell with vacuum, 7 steps): from 84 s (48 atoms, 6 k-points) to 2.0 min (64 atoms, 6 k-points) on 16 vCPUs, summing to 5.1 min.", "r²SCAN+rVV10 relaxation in a fixed cell (48 atoms, 6 k-points, cell with vacuum, 7 steps): 6 s on one H100 GPU.", "r²SCAN+rVV10 relaxation in a fixed cell (24 atoms, 9 k-points, cell with vacuum, 9 steps): 87 s on 4 vCPUs (AMD EPYC 9R45).", "r²SCAN+rVV10 single point with band energies, 2 runs (cell with vacuum): 78 s (40 atoms, 16 k-points, bands at 20 k-points) and 3.8 min (64 atoms, 12 k-points, bands at 17 k-points) on 16 vCPUs (AMD EPYC).", "r²SCAN+rVV10 single point with band energies, 2 runs (8 atoms, bands at 1 k-point): 15 s (75 k-points) and 18 s (100 k-points) on 4 vCPUs (AMD EPYC).", "HSE06 single point with band energies, 2 runs (8 atoms, 75 k-points): 39 s (bands at 5 k-points) and 43 s (bands at 1 k-point) on 16 vCPUs (AMD EPYC).", "HSE06 single point (8 atoms, 75 k-points): 53 s on 16 vCPUs (AMD EPYC).", "HSE06 single point (48 atoms, 6 k-points, cell with vacuum): 35 min on 32 vCPUs (AMD EPYC).", "Together these used 30 vCPU-hours and 6 s of an H100.", "These runs were for 4 cuts of its faces together."]}}